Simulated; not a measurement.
{"material": "amorphous Al₇₅Sr₁₅La₁₀ oxynitride with 36% N", "nominal_atomic_percent": {"Al": 33.97, "La": 4.53, "N": 19.69, "O": 35.01, "Sr": 6.79}, "how_its_cells_were_made": "The learned potential PET-MAD-S 1.6 cooled 6 melts of about 99 atoms (starting temperature 3500 to 3800 K) at 76 to 84 K/ps, with its pressure corrected to DFT's, to 45% of their starting temperature, and then to 300 K in a few ps. VASP, in r²SCAN+rVV10 without spin, then relaxed each glass's atoms and volume at 0 K. Springs kept the hot anions from pairing. So fast a quench leaves more disorder than a real glass has, and the composition may really crystallise or unmix.", "cell": "Number 1 of 6. One cell's values scatter about the glass's.", "atoms_in_the_cell": {"Al": 33, "La": 4, "N": 19, "O": 34, "Sr": 7}, "structure": {"method": "A learned potential's quench, last relaxed in r²SCAN+rVV10 by our DFT code.", "cubic_cell_side_angstrom": 10.715, "positions_angstrom": {"Al": [[3.33, 2.75, 6.52], [1.68, 7.11, 7.38], [1.31, 5.59, 2.62], [7.35, 7.09, 9.98], [7.3, 0.35, 0.91], [7.15, 8.25, 2.15], [8.13, 9.7, 9.23], [2.86, 7.84, 4.28], [3.68, 8.54, 7.36], [9.29, 4.6, 9.6], [7.23, 3.09, 2.91], [4.65, 8.96, 2.28], [9.43, 0.88, 3.13], [1.0, 1.36, 7.9], [5.01, 2.45, 1.2], [2.34, 8.11, 10.4], [8.3, 6.17, 7.29], [6.57, 8.55, 7.01], [10.23, 7.49, 9.47], [5.27, 8.68, 10.33], [7.23, 3.21, 10.68], [0.45, 4.41, 7.4], [4.61, 10.4, 5.24], [4.84, 2.84, 4.47], [8.51, 1.34, 8.29], [7.8, 3.7, 7.21], [8.29, 9.18, 4.98], [7.21, 0.98, 5.43], [9.96, 3.67, 1.7], [2.99, 0.22, 10.43], [8.4, 5.57, 1.92], [2.77, 5.1, 5.15], [10.27, 9.4, 7.02]], "La": [[10.57, 0.63, 10.65], [4.75, 5.64, 1.65], [6.06, 6.11, 4.94], [4.75, 5.28, 8.23]], "N": [[10.18, 5.35, 2.54], [6.73, 8.6, 8.96], [6.72, 5.16, 7.16], [7.05, 4.93, 3.0], [3.59, 1.51, 0.77], [4.23, 4.14, 5.66], [7.53, 1.94, 6.9], [7.95, 7.61, 6.17], [3.83, 1.46, 5.19], [2.88, 7.56, 8.7], [8.79, 6.34, 9.12], [8.64, 4.26, 0.58], [6.19, 9.54, 1.2], [7.79, 0.67, 9.86], [1.63, 5.52, 6.57], [9.42, 4.65, 6.71], [3.76, 9.4, 3.83], [6.79, 2.05, 1.41], [6.45, 9.99, 5.69]], "O": [[3.88, 3.0, 8.18], [8.37, 8.36, 3.38], [4.24, 9.95, 9.66], [0.28, 4.44, 9.13], [10.12, 9.1, 5.32], [0.07, 7.85, 7.79], [3.95, 10.16, 6.88], [5.65, 6.72, 10.31], [9.5, 8.99, 10.1], [9.02, 2.64, 2.95], [1.41, 2.73, 6.82], [1.93, 1.17, 9.34], [0.79, 7.23, 10.63], [5.07, 7.57, 6.82], [7.98, 7.12, 1.03], [2.51, 5.11, 1.42], [1.7, 9.75, 0.22], [10.18, 1.76, 8.6], [0.84, 10.54, 7.18], [4.61, 3.3, 2.75], [2.37, 8.12, 6.02], [0.46, 2.63, 1.05], [3.69, 6.31, 4.19], [8.03, 3.39, 9.02], [5.49, 3.8, 10.68], [1.41, 7.31, 3.33], [0.39, 1.02, 3.53], [1.64, 4.4, 3.96], [8.53, 0.3, 4.49], [3.8, 8.13, 0.86], [8.96, 0.03, 1.68], [6.53, 2.26, 4.34], [8.86, 10.21, 7.69], [5.69, 7.55, 2.82]], "Sr": [[5.29, 0.97, 8.32], [10.18, 6.68, 4.92], [2.29, 3.5, 10.22], [10.42, 8.38, 1.8], [10.41, 3.18, 4.85], [2.32, 2.25, 2.71], [1.67, 10.45, 5.02]]}}, "density": {"method": "The volume that VASP's r²SCAN+rVV10 gave after the learned potential's quench.", "known_error": "It was 4% from the measured density (root mean square) in 45 oxide glasses and dense films.", "g_per_cm3": 3.87}, "thermal_conductivity": {"method": "Calculated by the harmonic theory of Allen and Feldman, in r²SCAN+rVV10 without spin, by our plane-wave PAW DFT code. That relaxed the cell's atoms again at its volume, to 0.003 eV/Å, and found its force constants by perturbation theory, at 500 eV and Γ. They were interpolated to 4×4×4 wavevectors, with the long-ranged forces of the Born charges. A mode's diffusivity sums its couplings to the others by the heat flux, and we gave that sum's delta function a Gaussian's standard deviation of 1.4 meV, which is four spacings of the lower half of the modes. The modes have Bose–Einstein statistics, and the structure is frozen at every temperature. Anharmonicity, the long free paths of sound waves, any electrons' heat and a film's interfaces are left out.", "known_error": "It usually reads low, and it failed its check on films. For about 55 bulk oxide glasses at room temperature, it gave a median 0.8 of the measured value, and 0.65 to 1.1 for eight in ten. About a quarter of those were measured as diffusivities, which we multiplied by our own heat capacities. For 19 oxide and nitride films the median was 0.8 too, but that range was 0.5 to 1.6, and it predicted the changes between one laboratory's films no better than assuming none. In–Zn and In–Ga–Zn oxides read 0.45 to 0.75, and no oxide of Hf or Zr could be checked. Other temperatures are nearly unchecked, and the cold values can be much lower still, as Si₃N₄'s was at 100 K.", "at_300_k_w_per_m_k": 0.983, "along_x_y_and_z_at_300_k_w_per_m_k": [0.987, 0.967, 0.994], "by_temperature_w_per_m_k": {"100 K": 0.405, "150 K": 0.623, "200 K": 0.784, "250 K": 0.899, "300 K": 0.983, "400 K": 1.09, "500 K": 1.15, "600 K": 1.18}}, "dielectric_response": {"method": "Perturbation theory in r²SCAN+rVV10 by our DFT code, on a shifted 2×2×2 mesh, with the ions' part from the harmonic modes at Γ. One soft mode can dominate that part in a cell.", "known_error": "These weren't themselves checked against measurements. In 356 oxide cells both constants were a median 2% above those of a method in VASP, whose static constant erred by about 25% against measured oxides. That one was 1.6 to 1.8 times too high for five of nine films with much La or Zr, and only 0.4 to 0.6 of the four highest measured constants, those of Nb₂O₅, SrTa₂O₆, LaLuO₃ and a bismuth borate.", "electronic_dielectric_constant": 3.65, "static_dielectric_constant": 11.6, "mean_born_charges_e": {"Al": 2.56, "La": 3.86, "N": -2.4, "O": -2.12, "Sr": 2.51}}, "run_times": ["r²SCAN+rVV10 relaxation, perturbation theory with a field and Allen–Feldman sums in our DFT code (97 atoms): 399 s on 16 vCPUs (AMD EPYC)."]}